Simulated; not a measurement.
{"formula": "PdIrO4", "space_group": "I4_1md", "property": "a calculation that gave no result", "of": {"calculation": "magnetocrystalline anisotropy", "settings": {"functional": "r2SCAN", "self-consistent": false}}, "method": {"name": "magnetocrystalline anisotropy, for the crystal as relaxed in r²SCAN", "program": "dft"}, "notes": ["The remaining notes are on the crystal's structure and ground state.", "Without a U, r²SCAN can turn an insulating oxide or halide with moments into a metal.", "r²SCAN can give a metal moments that are too large, or that the real one lacks, and can choose the wrong order."], "caution": "The crystal's structure or ground state is in some doubt; see the notes after the results.", "structure": {"cell": {"a": 6.399, "c": 6.299}, "sites": [["Pd", "4a", 0, 0, 0], ["Ir", "4a", 0, 0, 0.4983], ["O", "8b", 0, 0.1898, 0.2525], ["O", "8b", 0, 0.1982, 0.7433]], "relaxed_in": "r²SCAN", "starting_structure": "a calculated one from the Alexandria database"}, "ground_state": {"method": "r²SCAN", "program": "dft", "energy_above_hull_meV_per_atom": 16, "magnetic_order": "antiferromagnetic"}, "notes_on_the_results": {"notes": ["The anisotropy is not settled, since the spins' response to spin–orbit coupling could not be solved.", "The remaining notes are on the crystal's structure and ground state.", "The crystal lies 16 meV per atom above another structure of this formula, one from our own calculations in space group P2/m."]}, "run_times": {"this_calculation": ["r²SCAN single point with force-theorem magnetic anisotropy, stopped by an error (12 atoms, 7×7×7 k-mesh, spin-polarised): 45 s on 16 vCPUs (AMD EPYC)."]}}